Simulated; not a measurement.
{"material": "KSbO₃/SrHf₀.₇₅Ti₀.₂₅O₃ on SrHf₀.₇₅Ti₀.₂₅O₃(001)", "family": "junctions of perovskite oxides", "design": {"substrate": "SrHf0.75Ti0.25O3", "face": "001", "first": "KSbO3", "second": "SrHf0.75Ti0.25O3"}, "method": "PAW at 520 eV. Each layer is relaxed in r²SCAN as a strained bulk crystal. Its band edges are those of a dielectric-dependent hybrid, which is PBE0 with its share of exact exchange set once to the inverse of the layer's electronic permittivity in r²SCAN. r²SCAN adds the shifts from a finer k-mesh and from spin–orbit coupling. The potentials at the atoms of an r²SCAN superlattice line up the two layers, whose middles are held while the interfaces relax, and the barriers are the mean of its two interfaces'.", "check_against_measurements": {"summary": "The barrier for holes was compared with five measured junctions (Schafranek et al., 2011; Treske et al., 2015; Baniecki et al., 2017; Kim et al., 2019; Hoffmann et al., 2026), which are too few for a verdict. Two of the five are photoemission values that their authors think 0.3 and 0.4 eV too small, and two more junctions were left out since laboratories disagree. Its mean error was 0.58 eV in a value, more than the measured values' mean size of 0.34 eV, and 0.43 eV in a change between two junctions, which beats predicting no change (0.73 eV) only through one of the five. Two barriers calculated as 1.1 eV were measured as 0.16 and 0.30 eV, and one calculated as −0.54 eV as 0.15 eV. HSE06, which hadn't been chosen beforehand, did better on the same five, with 0.37 eV in a value and 0.16 eV in a change. The barrier for electrons did worse than predicting no change, with a mean error of 1.2 eV on six junctions, whose values were derived from valence offsets and gaps, or from tunnelling fits that their authors call underestimates (Kim et al., 2017 and 2019; Cho et al., 2021). Alloys and the gaps are unchecked.", "properties": {"barrier for holes": {"bar": "missed, with too few cases, an error in a change of 0.43 eV, against a bar of 0.35 and 0.73 for predicting no change, and an error in a value of 0.58 eV, against a bar of 0.17", "least_change_taken_as_resolved": "0.75 eV"}}, "failed": {"barrier for electrons": "an error in a change of 0.83 eV, against a bar of 0.13 and 0.27 for predicting no change"}}, "no_result": "A layer has next to no gap in r²SCAN, so it has no permittivity to set the hybrid by.", "run_times": ["r²SCAN relaxation of a strained layer in the DFT code, 4 runs (20 atoms): 37 to 88 s each on 16 vCPUs (AMD EPYC, Intel Xeon).", "r²SCAN bands and permittivity of a strained layer in the DFT code, with no result: 14 s on 16 vCPUs (Intel Xeon).", "r²SCAN bands and permittivity of a strained layer in the DFT code (20 atoms): 123 s on 16 vCPUs (AMD EPYC).", "r²SCAN relaxation of the superlattice (120 atoms): 602 s on 16 vCPUs (AMD EPYC)."]}